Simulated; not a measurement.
{"formula": "CsTlPu2Cl8", "space_group": "P2/m", "property": "magnetic ground state among collinear orders", "method": {"name": "r²SCAN+U (U = 1 eV on Pu)", "program": "dft", "known_error": "Our tests don't give its error for the magnetic order of a compound of Np or Pu, and it can choose the wrong order, or give one to a crystal that really has none."}, "notes": ["The moments are spins alone, and a site's is that within a sphere whose radius is about 0.4 of its atom's shortest bond.", "The values with spin–orbit coupling rest on a further run, with no atom moved and the spins started along c. All the others leave it out. A small change in an actinide's spin doesn't show that the coupling matters little.", "The moments on plutonium are the spins alone, without the orbital moment, which opposes the spin and is usually as large or larger. The real moments on plutonium, and their order, may be quite different, or they may vanish. With five 5f electrons plutonium's real moment is about 1 μB at most, and with six it is zero, so a larger spin here doesn't mean a larger real moment.", "With spin–orbit coupling a gap in r²SCAN+U is usually too narrow, so it needn't be nearer the real one than the gap without."], "caution": "Some of these results are doubtful; see the notes after them.", "structure": {"cell": {"a": 6.358, "b": 8.679, "c": 7.859, "beta": 90.12}, "sites": [["Cs", "1a", 0, 0, 0], ["Tl", "1b", 0, 0.5, 0], ["Pu", "2l", 0.5, 0.2537, 0.5], ["Cl", "2m", 0.2665, 0, 0.6122], ["Cl", "2n", 0.262, 0.5, 0.6233], ["Cl", "4o", 0.2861, 0.2653, 0.2082]], "relaxed_in": "r²SCAN+U (U = 1 eV on Pu)", "starting_structure": "a calculated one from the Alexandria database"}, "values": {"magnetic_order": "antiferromagnetic", "kind_of_order_is_decided_in_this_method": true, "net_moment_μB_per_formula_unit": 0.0, "site_moments_μB": {"Pu": [4.69, -4.69]}, "with_spin_orbit": {"sizes_of_spin_moments_μB": {"Pu": 4.53}}, "without_it_on_the_same_k_points": {"sizes_of_spin_moments_μB": {"Pu": 4.69}}, "list_of_orders": [{"order": "the ground state's order (spins opposed in all of the Pu–Pu pairs at 4.28 Å, all at 4.40 Å, all at 6.36 Å and all at 7.86 Å)", "energy_meV_per_magnetic_atom": -0.7}, {"order": "spins opposed in all of the Pu–Pu pairs at 4.28 Å, all at 4.40 Å, all at 6.36 Å and none at 7.86 Å", "energy_meV_per_magnetic_atom": -0.7}, {"order": "spins opposed in all of the Pu–Pu pairs at 4.28 Å, all at 4.40 Å, none at 6.36 Å and none at 7.86 Å", "energy_meV_per_magnetic_atom": -0.5}, {"order": "spins opposed in all of the Pu–Pu pairs at 4.28 Å, none at 4.40 Å, all at 6.36 Å and all at 7.86 Å", "energy_meV_per_magnetic_atom": -0.5}, {"order": "parallel spins", "energy_meV_per_magnetic_atom": 0}]}, "ground_state": {"method": "r²SCAN+U", "program": "dft", "energy_above_hull_meV_per_atom": 74}, "notes_on_the_results": {"notes": ["By their coarse meshes of k-points, the list's energies can be several meV off.", "The lowest orders that were compared lie within 1 meV per magnetic atom of each other, so in this method the crystal would order only below about 10 K, if at all, unless other pairs of spins couple more strongly.", "Spins are opposed in all of the Pu–Pu pairs at 4.28 Å and in all at 4.40 Å.", "This is the lowest state found from 21 collinear starts. The list's distances and energies, per Pu, are from rougher runs with fewer k-points, on the structure relaxed from parallel spins. With the full k-points, and relaxed only where that promised a gain, this state lies 0.7 meV per Pu below parallel spins. Relaxing this order promised next to no gain, so its structure is the one to which the parallel start relaxed. The list leaves out further states, from −0.4 up.", "The electrons with a U may settle in several states, and this is the lowest that a search found in this cell."]}}